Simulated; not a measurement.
{"formula": "CrNiAs2", "space_group": "Pnnm", "property": "magnetic moments under pressure", "method": {"name": "r²SCAN, from cells of slightly less and more volume with the shape and atoms relaxed, at 0 K", "program": "dft", "known_error": "In our tests of r²SCAN on three strongly magnetic metals, the net moment's fall with pressure was within 12% of the measured one in two of them, but three times too small in YFe₂, and in 29 crystals whose d ln m/d ln V was 1 or more, another meta-GGA found no magnetic order in half, and typically differed by a factor of two in the rest."}, "notes": ["The remaining notes are on the crystal's structure and ground state.", "The crystal's relaxation began in space group Pmn2_1 with 8 atoms in the primitive cell, and ended within 0.03 Å of the higher symmetry of space group Pnnm.", "r²SCAN puts the magnetic metals Cr, Fe and Co too low in energy beside many of their compounds, so one that has been made can seem unstable, most of all where that element is among its competing phases.", "r²SCAN can give a metal moments that are too large, or that the real one lacks, and can choose the wrong order."], "caution": "Some of these results are doubtful; see the notes after them.", "structure": {"cell": {"a": 5.305, "b": 6.39, "c": 3.655}, "sites": [["Cr", "2a", 0, 0, 0], ["Ni", "2d", 0, 0.5, 0.5], ["As", "4g", 0.2281, 0.3402, 0]], "relaxed_in": "r²SCAN", "starting_structure": "a calculated one from the Open Quantum Materials Database"}, "values": {"log_moment_slope_with_log_volume": 1.25, "hydrostatic_bulk_modulus_GPa": 105}, "ground_state": {"method": "r²SCAN", "program": "dft", "energy_above_hull_meV_per_atom": 57, "magnetic_order": "antiferromagnetic"}, "notes_on_the_results": {"notes": ["With 2% less and more volume (steps of 0.02 in ln V), and the shape and atoms relaxed, in the same magnetic order, the pressure changes by +2.12 and −2.08 GPa, which is a bulk modulus of 105 GPa. Each 1% of volume changes a by 0.31%, b by 0.35% and c by 0.34%.", "The integral of the spin density's size, which is 0.88 μB per atom, changes by −2.75% when squeezed and by +2.25% when stretched, so d ln m/d ln V is 1.25.", "Its elastic constants didn't settle whether the structure is mechanically stable, and these results are for it with its symmetry kept.", "The remaining notes are on the crystal's structure and ground state.", "In its magnetic order, a distortion shifts atoms by up to 0.09 Å, which is averaged out in the structure that is given."]}, "run_times": {"this_property": ["r²SCAN relaxation in a fixed cell, 9 runs (32 atoms, 192 k-points, spin-polarised): from 3.5 min (4 steps) to 6.9 min (8 steps) on 16 vCPUs (AMD EPYC), summing to 43 min."]}}